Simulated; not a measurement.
{"material": "amorphous As₂₈Ge₂₃Se₃₂S₁₇", "family": "selector and phase-change alloys", "design": {"base": "Se", "second": "Ge", "second_percent": 23, "third": "S", "third_percent": 17, "fourth": "As", "fourth_percent": 28}, "nominal_atomic_percent": {"As": 28.0, "Ge": 23.0, "S": 17.0, "Se": 32.0}, "method": "One cell of this glass, which learned potentials quenched from the melt and DFT then relaxed. One cell's values scatter about the glass's. The melts were cooled under a load, which was chosen to bring six trial glasses near their measured densities. So fast a quench leaves more disorder than a real glass has, and the composition may really crystallise or unmix. VASP then calculated the cells in r²SCAN+rVV10 at one k-point, without spin. A cell counts as relaxed if no force is over 0.15 eV/Å. A learned potential proposes how the ions follow a strain or a field, and directions in which it slides are pinned. That can leave one cell's modulus a fifth too high. The moduli are Voigt's averages, an upper bound. Neighbours are counted within 0.4 Å of the sum of their covalent radii but not across four-membered rings, and their means are over the atoms. The mean bond length averages each kind of bond's median. The formation energy is from the elements' crystals and molecules, whose runs had their own cutoff and k-meshes, with no correction. The electrons' responses are plain r²SCAN's. The spectrum is of independent electrons on a finer mesh, with the empty bands raised by HSE06's shift. Tauc's line is fitted where α is 100,000 to 400,000 per cm. The index is at 1550 nm, from that spectrum alone. The index leaves out the defects' absorption, below the Tauc gap or under 0.25 eV in r²SCAN. A nearly gapless cell's index can be a fifth from the others'.", "check_against_measurements": {"summary": "Against measurements on chalcogenide films and glasses, this method's mean error, and its root-mean-square error in a change, were: density 3% low and 4% (32 cases, and 1 with no value); Young's modulus 14% low and 20% (32 cases); index 7% high and 11% (18 cases); dielectric constant κ 4% high and 24% (8 cases, and 2 with no value); Tauc gap 22% low and 29% (27 cases). Over amorphous materials of all sorts, they were 1% high and 2% for 50 bond lengths, and 1% high and 13% for 53 coordination numbers. Between like materials the Tauc gap did no better than predicting no change. There were too few cases to judge dielectric constant κ. No formation energy or thermal conductivity was compared.", "properties": {"density": {"bar": "met", "least_change_taken_as_resolved": "10%"}, "Young's modulus": {"bar": "missed, with an error in a change of 20%, against a bar of 13% and 44% for predicting no change", "least_change_taken_as_resolved": "22%"}, "refractive index": {"bar": "missed, with an error in a change of 11%, against a bar of 3.5% and 22% for predicting no change", "least_change_taken_as_resolved": "13%"}, "mean bond length": {"bar": "missed, with an error in a change of 2.7% among films, against a bar of 2% and 22% for predicting no change", "least_change_taken_as_resolved": "4%"}, "mean coordination number": {"bar": "missed, with an error in a change of 13% (15% among films), against a bar of 10% and 69% for predicting no change", "least_change_taken_as_resolved": "17%"}}, "failed": {"Tauc gap, between like materials": "an error in a change of 29%, against a bar of 9% and 24% for predicting no change"}}, "atoms_in_the_cell": {"As": 28, "Ge": 23, "S": 17, "Se": 32}, "density_g_per_cm3": 4.162, "youngs_modulus_gpa": 25.2, "mean_coordination": 2.74, "mean_bond_length_angstrom": 2.387, "formation_energy_ev_per_atom": -0.124, "refractive_index": 2.814, "tauc_gap_ev": 1.426, "bulk_modulus_gpa": 18.423, "shear_modulus_gpa": 9.906, "hse06_gap_between_levels_at_gamma_ev": 1.508, "failures": ["It gave no response to a field. Its Born charges missed their sum rule by over 0.1 e an atom, as a stalled run's can, and it is left out."], "structure_from_the_learned_potential": {"cubic_cell_side_angstrom": 13.996, "positions_angstrom": {"As": [[3.779, 11.209, 11.564], [11.242, 11.819, 11.817], [6.28, 0.662, 11.667], [12.527, 11.015, 13.763], [8.573, 0.021, 11.022], [11.477, 8.733, 0.019], [1.02, 4.813, 13.518], [3.471, 1.943, 12.804], [9.46, 5.815, 0.844], [6.762, 5.912, 11.843], [11.651, 8.175, 10.589], [5.841, 5.29, 0.059], [6.426, 4.265, 5.102], [5.979, 12.78, 0.482], [12.498, 13.869, 11.217], [8.498, 1.033, 8.764], [9.809, 8.739, 12.161], [7.8, 3.656, 11.423], [12.645, 10.457, 10.271], [5.046, 2.238, 9.073], [10.168, 12.794, 1.608], [13.219, 7.781, 12.503], [13.671, 0.618, 0.342], [7.33, 3.23, 9.002], [8.025, 11.577, 10.595], [0.212, 10.039, 12.172], [3.274, 12.891, 9.676], [3.914, 2.145, 5.593]], "Ge": [[5.778, 10.021, 7.841], [12.942, 3.718, 4.544], [11.076, 7.898, 6.713], [3.628, 9.022, 10.4], [3.687, 9.582, 13.503], [9.072, 6.421, 12.506], [6.068, 12.177, 12.001], [2.276, 0.621, 11.092], [11.152, 1.966, 6.872], [3.173, 12.009, 2.09], [6.316, 7.488, 1.14], [9.078, 10.045, 6.062], [1.848, 10.515, 7.618], [9.721, 4.851, 5.488], [10.454, 13.277, 4.614], [0.594, 8.274, 5.322], [1.243, 1.099, 3.512], [1.432, 2.423, 0.186], [6.745, 12.897, 2.955], [0.495, 6.132, 2.663], [3.993, 3.828, 7.472], [1.644, 3.849, 10.174], [3.809, 6.71, 3.498]], "S": [[0.877, 4.791, 4.406], [8.499, 7.717, 1.578], [2.471, 6.464, 1.706], [10.337, 9.684, 7.905], [1.326, 1.774, 9.431], [5.352, 8.211, 3.032], [12.854, 3.364, 6.736], [0.48, 10.452, 5.853], [11.816, 13.918, 6.256], [11.301, 5.091, 3.913], [2.543, 2.312, 2.162], [3.703, 13.242, 0.299], [13.66, 8.113, 3.293], [9.332, 2.643, 5.75], [11.6, 11.997, 3.222], [4.821, 11.607, 3.482], [7.989, 5.716, 4.395]], "Se": [[6.929, 0.888, 13.984], [11.824, 1.396, 12.984], [7.721, 4.194, 1.014], [6.608, 12.075, 8.721], [10.695, 1.975, 9.164], [5.606, 8.247, 9.393], [4.749, 4.552, 3.403], [1.683, 8.643, 9.05], [3.583, 3.995, 11.555], [2.842, 7.446, 5.569], [6.998, 8.946, 6.118], [12.947, 1.744, 3.176], [1.11, 12.454, 8.804], [6.049, 9.437, 13.753], [8.337, 11.264, 1.857], [2.095, 5.105, 8.238], [1.087, 12.783, 2.92], [9.546, 0.743, 2.991], [9.961, 5.961, 7.56], [13.742, 4.372, 11.501], [5.481, 5.586, 6.878], [2.259, 9.915, 1.324], [3.062, 7.646, 12.266], [10.398, 8.724, 4.594], [13.302, 7.123, 6.965], [13.112, 5.186, 0.998], [3.941, 10.934, 6.634], [1.691, 1.28, 5.826], [5.235, 0.801, 7.106], [9.97, 4.728, 11.097], [0.634, 13.288, 12.412], [8.516, 12.302, 5.597]]}}, "structure_relaxed_by_dft": {"cubic_cell_side_angstrom": 13.974, "positions_angstrom": {"As": [[3.381, 11.529, 11.325], [11.271, 11.825, 10.822], [6.338, 0.889, 11.762], [11.122, 11.995, 13.276], [8.584, 0.02, 11.151], [9.797, 9.883, 13.807], [1.363, 4.849, 13.357], [3.453, 1.766, 12.555], [9.765, 5.774, 0.609], [6.684, 5.765, 11.904], [12.022, 8.078, 11.67], [6.116, 5.065, 0.25], [6.638, 4.12, 5.089], [5.45, 12.59, 0.388], [12.678, 13.853, 10.381], [8.501, 0.865, 8.789], [9.626, 8.744, 11.567], [7.825, 3.55, 11.371], [13.214, 10.243, 11.145], [5.139, 1.961, 8.835], [9.076, 12.215, 2.009], [11.939, 8.61, 0.141], [13.466, 0.738, 13.67], [7.396, 3.107, 8.912], [7.785, 11.585, 10.961], [13.253, 10.715, 13.605], [3.37, 12.986, 9.265], [3.876, 2.026, 5.298]], "Ge": [[5.935, 9.875, 8.086], [13.014, 3.802, 4.436], [11.406, 7.657, 6.822], [3.446, 9.209, 10.497], [3.918, 9.909, 13.66], [9.002, 6.469, 12.344], [5.635, 12.427, 11.859], [2.251, 0.601, 10.765], [11.348, 1.787, 6.643], [2.7, 12.124, 2.199], [6.636, 7.333, 1.208], [9.442, 9.89, 6.563], [2.056, 10.445, 7.435], [9.9, 4.783, 5.482], [10.427, 12.978, 4.675], [0.847, 8.121, 5.212], [0.971, 1.124, 3.25], [1.41, 2.387, 13.851], [6.037, 13.065, 2.967], [0.753, 6.106, 2.522], [4.045, 3.607, 7.295], [1.797, 3.95, 10.041], [4.085, 6.599, 3.492]], "S": [[1.057, 4.708, 4.245], [8.832, 7.465, 1.733], [2.782, 6.472, 1.664], [10.895, 9.342, 8.225], [1.159, 1.924, 9.34], [5.72, 8.036, 3.161], [12.966, 3.302, 6.624], [0.751, 10.309, 5.623], [12.175, 13.85, 5.814], [11.422, 5.271, 3.913], [2.366, 2.292, 1.943], [3.315, 13.276, 0.355], [13.813, 8.013, 3.226], [9.524, 2.549, 5.58], [10.98, 11.494, 3.096], [3.96, 12.681, 3.932], [8.113, 5.704, 4.513]], "Se": [[6.726, 0.684, 0.181], [12.028, 1.631, 11.932], [8.158, 4.021, 0.929], [6.791, 11.988, 8.823], [10.776, 1.745, 8.975], [5.542, 8.314, 9.791], [4.945, 4.385, 3.386], [1.774, 8.616, 8.889], [3.792, 3.82, 11.334], [3.07, 7.251, 5.545], [7.4, 8.682, 6.659], [12.733, 1.999, 2.945], [1.195, 12.463, 8.332], [6.264, 9.031, 13.615], [7.359, 11.023, 3.222], [2.337, 5.097, 8.076], [0.474, 12.878, 2.538], [9.147, 0.39, 3.246], [10.228, 5.733, 7.621], [0.123, 5.053, 11.288], [5.612, 5.358, 6.866], [2.69, 9.815, 1.799], [2.722, 8.107, 12.448], [10.606, 8.698, 4.85], [13.621, 6.869, 6.865], [13.391, 5.358, 0.73], [4.269, 10.738, 6.612], [1.625, 1.172, 5.55], [5.396, 0.746, 6.71], [9.946, 4.731, 10.989], [0.59, 13.219, 12.062], [8.993, 12.198, 6.421]]}}, "run_times": ["melt and quench on a learned NEP in LAMMPS, and an anneal on PET-MAD-S 1.6, 6 runs (100 atoms): 725 to 844 s each on 4 vCPUs (Intel Xeon).", "r²SCAN+rVV10 relaxation in VASP, 6 runs (100 atoms): 315 to 1,589 s each on 16 vCPUs (AMD EPYC, Intel Xeon).", "r²SCAN response to a field in VASP, 4 runs (100 atoms): 1,253 to 3,720 s each on 16 vCPUs (AMD EPYC, Intel Xeon).", "r²SCAN+rVV10 elastic constants in VASP, 6 runs (100 atoms): 860 to 1,248 s each on 16 vCPUs (AMD EPYC, Intel Xeon).", "HSE06 levels in VASP, 4 runs (100 atoms): 137 to 263 s each on 16 vCPUs (AMD EPYC, Intel Xeon).", "r²SCAN optical spectrum in VASP, 4 runs (100 atoms): 447 to 887 s each on 16 vCPUs (AMD EPYC, Intel Xeon).", "r²SCAN+rVV10 force constants in VASP, 3 runs (100 atoms): 486 to 1,184 s each on 16 vCPUs (AMD EPYC)."]}